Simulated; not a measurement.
{"formula": "Hg3BeTe4", "space_group": "I-42m", "property": "lattice thermal conductivity", "of": {"temperature_K": 300}, "method": {"name": "the phonons' Boltzmann equation with three-phonon, four-phonon and isotope scattering, and wave-like tunnelling between branches, on forces from r²SCAN+rVV10", "program": "The DFT code, phono3py 4.13 and FourPhonon 1.3, with our own scripts for the force constants", "known_error": "In our test of r²SCAN near 300 K on 7 crystals with such strongly damped phonons, it was typically a factor of 1.4 from the measured value, and mostly too low."}, "notes": ["Hg and Be are ordered here on sites with like surroundings, over which a real sample may mix them at random. The conductivity is the ordered model's. Scattering by disorder is left out, so the disordered alloy's may be several times lower, above all where it mixes unlike masses.", "The conductivity is a mean over directions, for the perfect lattice as it is at 0 K, whether or not that survives to this temperature.", "The force constants were fitted to the forces in 140 randomly displaced supercells, with Born charges found by perturbation theory with r²SCAN.", "The strongest bonds set the cubic forces' share, which says little of a loosely held atom.", "The carriers' medians are weighted by the heat that each mode carries, and that of the free path needn't be the product of the other two. These medians follow whichever modes still carry the heat, so more scattering can raise them.", "Branches are counted from the lowest at each wavevector.", "The phonons' mesh has 1,210 wavevectors, and a listed mode's share of the heat is that of all its equivalent wavevectors together. The modes nearest Γ also stand for the longer waves that the mesh misses, so their shares, and those of the lowest frequencies, depend on the mesh. The four-phonon rates are sampled at random, so the lifetime and share of a mode that is scattered mostly that way can be far off.", "Tunnelling between branches is in the conductivity, and is left out of the shares of the heat and of the medians.", "The grains' walls are taken to scatter every phonon. The values by axis within one grain have the bulk crystal's tunnelling.", "An element's sites are numbered in the order in which the structure lists them.", "Wavevectors q are in the reciprocal axes of the conventional cell.", "The values leave out spin–orbit coupling.", "The remaining notes are on the crystal's structure and ground state.", "The ground state's two gaps alone don't show whether spin–orbit coupling has inverted the bands.", "With spin–orbit coupling a gap in r²SCAN+rVV10 is usually too narrow, unless the bands are inverted, so it needn't be nearer the real one than the gap without."], "caution": "Some of these results are doubtful; see the notes after them.", "values": {"conductivity_W_per_m_K": 0.66, "conductivity_by_axis_W_per_m_K": {"a": 0.69, "b": 0.69, "c": 0.6}, "isotopically_pure_conductivity_W_per_m_K": 0.66, "conductivity_in_100_nm_grains_W_per_m_K": 0.44, "conductivity_by_axis_within_one_100_nm_grain_W_per_m_K": {"a": 0.47, "b": 0.47, "c": 0.38}, "frequency_below_which_heat_is_carried_in_100_nm_grains_cm-1": {"50%": 25, "90%": 66}, "percent_of_heat_by_the_lowest_three_branches_in_100_nm_grains": 48, "lattice_thermal_diffusivity_mm2_per_s": 0.52, "isochoric_heat_capacity_MJ_per_m3_K": 1.27, "heat_carriers": {"median_free_path_nm": 45, "median_speed_km_per_s": 1.3, "median_lifetime_ps": 29, "percent_of_heat_capacity_that_carries_half_the_heat": 0.25}, "frequency_below_which_heat_is_carried_cm-1": {"50%": 15, "90%": 59}, "percent_of_heat_by_frequency_cm-1": {"0 to 10": 32, "10 to 20": 30, "20 to 30": 8, "30 to 40": 9, "40 to 50": 4, "50 to 60": 7, "60 to 70": 5, "over 70": 5}, "percent_of_heat_by_branch": {"1": 36, "2": 23, "3": 7, "4": 1, "5": 3, "6": 10, "7 to 24": 19}, "modes_that_carry_the_most_heat": [{"branch": 1, "at": "q = (1/11, 0, 0)", "equivalent_wavevectors": 4, "frequency_cm-1": 8, "speed_km_per_s": 1.7, "lifetime_ps": 200, "percent_of_heat": 9.5}, {"branch": 1, "at": "q = (1/11, 0, 1/5)", "equivalent_wavevectors": 8, "frequency_cm-1": 8, "speed_km_per_s": 1.1, "lifetime_ps": 180, "percent_of_heat": 6.8}, {"branch": 2, "at": "q = (1/11, 0, 0)", "equivalent_wavevectors": 4, "frequency_cm-1": 8, "speed_km_per_s": 1.5, "lifetime_ps": 160, "percent_of_heat": 6.1}, {"branch": 1, "at": "q = (1/11, 1/11, 1/5)", "equivalent_wavevectors": 8, "frequency_cm-1": 11, "speed_km_per_s": 1.1, "lifetime_ps": 110, "percent_of_heat": 3.7}, {"branch": 1, "at": "q = (1/11, 1/11, 0)", "equivalent_wavevectors": 4, "frequency_cm-1": 8, "speed_km_per_s": 1.1, "lifetime_ps": 180, "percent_of_heat": 3.5}, {"branch": 3, "at": "q = (0, 0, 1/5)", "equivalent_wavevectors": 2, "frequency_cm-1": 15, "speed_km_per_s": 2.7, "lifetime_ps": 44, "percent_of_heat": 3.3}, {"branch": 2, "at": "q = (1/11, 1/11, 1/5)", "equivalent_wavevectors": 8, "frequency_cm-1": 11, "speed_km_per_s": 1.1, "lifetime_ps": 87, "percent_of_heat": 3.1}, {"branch": 1, "at": "q = (0, 0, 1/5)", "equivalent_wavevectors": 2, "frequency_cm-1": 9, "speed_km_per_s": 1.5, "lifetime_ps": 130, "percent_of_heat": 3.0}], "heat_capacity_weighted_anharmonic_linewidth_percent_of_frequency": 6.6, "cubic_forces_at_classical_thermal_displacements_percent_of_harmonic": 25, "four_phonon_percent_of_heat_carrying_phonons_scattering": 39, "tunnelling_percent_of_conductivity": 15}, "structure": {"cell": {"a": 6.3, "c": 12.514}, "sites": [["Hg", "2a", 0, 0, 0], ["Hg", "4d", 0, 0.5, 0.25], ["Be", "2b", 0, 0, 0.5], ["Te", "8i", 0.2239, 0.2239, 0.3861]], "relaxed_in": "r²SCAN+rVV10", "starting_structure": "a calculated one from the Alexandria database"}, "ground_state": {"method": "r²SCAN+rVV10", "program": "dft", "energy_above_hull_meV_per_atom": 14, "magnetic_order": "none"}, "notes_on_the_results": {"notes": ["The conductivity would be 147% higher without four-phonon scattering, and 1% lower in the relaxation-time approximation. The rise without four-phonon scattering is more than those collisions' share suggests, partly since it rests on modes with little other scattering, which are sampled coarsely.", "Our own correction for the longest sound waves, which phono3py's mesh samples poorly, gives 16% of the conductivity.", "Tunnelling isn't calculated again for the mean values without four-phonon scattering, with one isotope of each element and in grains, but is held at 0.10 W/(m K).", "By the fitted force constants, the lowest optical mode at Γ is 19 cm⁻¹, moving the atoms mostly perpendicular to c, with 75% of its kinetic energy on Hg (40% on Hg1 and 36% on Hg2) and 24% on Te; and the lowest mode of the waves that double the cell, at the zone-boundary point q = (0, 0, 1), is 16 cm⁻¹, with 75% of its kinetic energy on Hg (75% on Hg2) and 25% on Te. Under 40 cm⁻¹ the fit can be off by tens of cm⁻¹, and can hide a weak instability.", "At 300 K its phonons are strongly damped. Heat then also shifts their frequencies, which is left out, and can change the value by a third or more.", "A separate calculation of its harmonic spectrum, by frozen waves, found no imaginary mode at its own wavevectors.", "The remaining notes are on the crystal's structure and ground state.", "In r²SCAN+rVV10, a gap as narrow as this crystal's is often half the real one, or less."]}, "run_times": {"this_property": ["Drawing of randomly displaced supercells: 1 s on 4 vCPUs (AMD EPYC).", "r²SCAN+rVV10 single point, 144 runs: from 18 s (32 atoms, 16 k-points) to 61 s (24 atoms, 75 k-points) on 16 vCPUs (AMD EPYC), summing to 78 min.", "r²SCAN DFPT permittivity and Born charges with their ground state (8 atoms, 147 k-points, further k-points of its own for the field's response): 54 s on 16 vCPUs (AMD EPYC).", "phono3py and FourPhonon, phonon Boltzmann transport with three-phonon scattering and randomly sampled four-phonon processes, after a fit of force constants to given forces (8 atoms, 1,210 three-phonon q-points): 2.2 min on 16 vCPUs (AMD EPYC).", "Together these used 22 vCPU-hours."]}}